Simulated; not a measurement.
{"formula": "KCu2TcBr8", "space_group": "P-1", "property": "band gap", "method": {"name": "HSE06, without phonons or spin–orbit coupling", "program": "dft", "known_error": "In our one test on a magnet of a 4d or 5d metal HSE06's gap was about 2 eV wider than the measured one, and in 44 magnetic insulators of 3d metals it missed by 0.7 eV on average."}, "notes": ["Whether the gap is direct is judged in the zone of the magnetic cell, which is twice as large as the crystal's primitive cell and folds its bands.", "The remaining notes are on the crystal's structure and ground state.", "r²SCAN binds monovalent Cu in halides too weakly against divalent Cu and the metal, by 0.3 to 0.5 eV for each Cu atom in our tests against measurement. So it makes the real CuCl, CuBr and CuI unstable, and halides with less Cu too stable.", "r²SCAN+rVV10 can choose the wrong magnetic order, or give one to a crystal that really has none."], "structure": {"cell": {"a": 6.354, "b": 6.791, "c": 8.603, "alpha": 70.52, "beta": 81.05, "gamma": 82.77}, "sites": [["K", "1a", 0, 0, 0], ["Cu", "2i", 0.4788, 0.5182, 0.8124], ["Tc", "1g", 0, 0.5, 0.5], ["Br", "2i", 0.0876, 0.5073, 0.7778], ["Br", "2i", 0.1538, 0.8427, 0.361], ["Br", "2i", 0.358, 0.3014, 0.4581], ["Br", "2i", 0.4926, 0.7773, 0.9486]], "relaxed_in": "r²SCAN+rVV10", "starting_structure": "a calculated one from the Alexandria database"}, "values": {"band_gap_eV": 0.88, "gap_type": "indirect", "least_direct_gap_eV": 0.91}, "ground_state": {"method": "r²SCAN+rVV10", "program": "dft", "energy_above_hull_meV_per_atom": 40, "band_gap_eV": 0.33, "magnetic_order": "antiferromagnetic"}, "run_times": {"this_property": ["HSE06 single point with band energies, 2 runs (24 atoms, 12 k-points, bands at 7 k-points, spin-polarised): 47 to 79 s each on 32 vCPUs (Intel Xeon).", "PBEsol+U single point, 6 runs (24 atoms, 6 k-points, spin-polarised): 17 to 24 s each on 4 vCPUs (Intel Xeon), summing to 2.2 min.", "PBEsol+U search for the lowest filling of the orbitals (24 atoms, 6 k-points, spin-polarised, light settings): 16 s on 4 vCPUs (Intel Xeon).", "Together these used 77 vCPU-minutes."]}}